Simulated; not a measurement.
{"formula": "Pd5Bi6", "space_group": "Immm", "property": "optical response and colour of a metal", "method": {"name": "r²SCAN", "program": "dft", "known_error": "In our tests on 21 metals, its reflectance near 633 nm missed the measured one by 4 percentage points in the median, but by 19 to 28 in copper, TiN and AuAl₂, and in an earlier test by 38 in VN."}, "notes": ["The spectrum is that of independent particles, without local fields or spin–orbit coupling. The free electrons' damping isn't calculated, but taken as 0.1 eV. The transitions between bands are smeared by 0.1 eV, and their lifetimes, which would smooth peaks and dips, are left out.", "A reflectance is a flat surface's at normal incidence, and the colour is that of its mirror reflection in daylight. They and ε are means over polarisations. The film is free-standing and has that mean ε, and the sunlight is AM1.5G. The sphere is far smaller than the wavelength, and a value for a range is a mean over photon energy.", "The lowest plasmon is taken as the first energy at which ε₁ rises through zero with an ε₂ under 2, or under 5 if that zero is sharp. The strongest peak of energy loss can lie far higher. Over 8 eV ε₁ often grazes zero, so the plasmon can be many eV wide, and another zero could have counted. Its energy hasn't been tested against measurement."], "structure": {"cell": {"a": 4.829, "b": 6.934, "c": 15.026}, "sites": [["Pd", "2a", 0, 0, 0], ["Pd", "4i", 0, 0, 0.3155], ["Pd", "4j", 0.5, 0, 0.1704], ["Bi", "4h", 0, 0.2561, 0.5], ["Bi", "8l", 0, 0.2518, 0.1637]], "relaxed_in": "r²SCAN", "starting_structure": "a calculated one from the Alexandria database"}, "values": {"unscreened_plasma_energy_of_free_electrons_eV": 5.37, "least_unscreened_plasma_energy_over_polarisations_eV": 4.87, "polarisation_of_plasmon_and_onset": "along c", "lowest_plasmon_eV": 10.72, "interband_onset_eV": null, "reflectance_percent": {"450 nm": 52, "550 nm": 56, "633 nm": 64, "650 nm": 65}, "permittivity_at_633_nm": {"ε1": -9.3, "ε2": 17}, "interband_ε2": {"0.5 eV": 100, "0.75 eV": 56, "1 eV": 34, "1.25 eV": 28, "1.5 eV": 26, "2 eV": 16, "3 eV": 13, "5 eV": 8.8}, "plasmonic_quality_−ε1/ε2_at_633_nm": 0.54, "colour_CIELAB": {"L*": 80, "a*": 4, "b*": 5, "C*": 7}, "sunlight_absorbed_by_an_opaque_piece_percent": 34, "daylight_through_a_10_nm_film_percent": 28, "width_of_hyperbolic_range_eV": 0.0, "absorption_of_a_small_sphere_in_water_um2_per_um3": {"400 to 700 nm": 17, "700 to 1350 nm": 4.3}, "mean_interband_ε2_from_800_to_2500_nm": 43}, "ground_state": {"method": "r²SCAN", "program": "dft", "energy_above_hull_meV_per_atom": 114, "magnetic_order": "none"}, "notes_on_the_results": {"notes": ["The free electrons' plasma energy is 5.37 eV (5.5 along a, 4.9 along b and 5.7 along c). The plasmon is given for light polarised along c, where the crystal conducts best. With the transitions between bands, the lowest plasmon lies at 10.72 eV, where that polarisation's ε₁ rises through zero and ε₂, with the free electrons' part, is 1.5.", "For light polarised along c, the ε₂ of the transitions between bands is already over 1 at 0.3 eV, the lowest energy that is looked at, so no onset is given. A clear window, in which it stays under 1 just above the plasmon, is looked for only where the plasmon lies under 5 eV.", "At 633 nm, depending on the polarisation, it reflects 68% along a, 61% along b and 63% along c, a contrast of 6 points by the unrounded values.", "The absorption of a small sphere of it in water has no strong, clear peak between 0.5 and 5 eV, but rises to 59 μm² per μm³ by 5 eV. The sphere's plasmon needs ε₁ near −3.5 and a small ε₂.", "From 3.47 eV to 3.77 eV, ε₁ is negative for one polarisation and positive for another. But to count as hyperbolic it has to be larger in size than ε₂ in both, and no such range is 0.05 eV wide. Within that stretch it comes nearest at 3.60 eV, where ε is 0.59 + 12i along a, −0.66 + 11i along b and −0.15 + 12i along c."]}, "run_times": {"this_property": ["r²SCAN single point with independent-particle optics (11 atoms, 243 k-points, 188 bands, k·p interpolation between the k-points): 5.8 min on 4 vCPUs (Intel Xeon)."]}}